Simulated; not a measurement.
{"formula": "MgNi2Ga3", "space_group": "Cmcm", "property": "electric field gradients and quadrupole couplings", "method": {"name": "r²SCAN", "program": "our DFT code", "known_error": "In our tests on 74 crystals, 83 quadrupole couplings of various elements lay typically 10% from the measured ones, and within 25% four times in five, though small ones can be far off."}, "notes": ["The gradients are for atoms at rest. Vzz is the tensor's principal value of largest size. A coupling is the size of eQVzz/h, for the isotope's tabulated quadrupole moment Q (Stone, IAEA, INDC(NDS)-0833, 2021). A site's number counts its element's sites in the structure's order.", "The gradient at Ni is less sure than the known error says. In our repeats of gradients over 0.3 × 10²¹ V/m² that passed our other checks, our DFT code's and VASP's sizes differed by over a quarter at 17 of 48 sites of Ni and 12 of 44 of Ir, against 4% of all others."], "caution": "Some of these results are doubtful; see the notes after them.", "values": {"sites": {"Mg": {"Vzz_1e21_V_per_m2": -2.14, "asymmetry": 0.96, "isotope": "25Mg", "quadrupole_coupling_size_MHz": 10.3, "highest_NQR_line_MHz": 2.74}, "Ni": {"Vzz_1e21_V_per_m2": -1.85, "asymmetry": 0.68, "isotope": "61Ni", "quadrupole_coupling_size_MHz": 7.26, "highest_NQR_line_MHz": 3.9}, "Ga1": {"Vzz_1e21_V_per_m2": 11.4, "asymmetry": 0.51, "Vzz_axis": "along b", "isotope": "69Ga", "quadrupole_coupling_size_MHz": 47.1, "highest_NQR_line_MHz": 24.5}, "Ga2": {"Vzz_1e21_V_per_m2": -9.48, "asymmetry": 0.64, "Vzz_axis": "at 35° to its shortest bond (to Ni)", "isotope": "69Ga", "quadrupole_coupling_size_MHz": 39.2, "highest_NQR_line_MHz": 20.9}}}, "structure": {"cell": {"a": 8.665, "b": 8.105, "c": 5.082}, "sites": [["Mg", "4c", 0, 0.0958, 0.25], ["Ni", "8e", 0.2624, 0, 0], ["Ga", "4c", 0, 0.5025, 0.25], ["Ga", "8g", 0.1803, 0.7646, 0.25]], "relaxed_in": "r²SCAN", "starting_structure": "a calculated one from the Alexandria database"}, "ground_state": {"method": "r²SCAN", "program": "our DFT code", "energy_above_hull_meV_per_atom": 80, "magnetic_order": "none"}, "notes_on_the_results": {"notes": ["By Löwdin's projections, Ga1's p orbital along the axis of Vzz holds 0.67 electrons, and the two across it 0.84 each on average; Ga2's p orbital along the axis of Vzz holds 0.95 electrons, and the two across it 0.78 each on average. These counts move charge from anions to cations, so they compare only between sites with like neighbours, and to about 0.03 electron. In our tests an imbalance of under 0.2 electron followed the gradient poorly.", "At Mg and Ni, a coarser mesh of k-points may change the gradient by up to a quarter, or by 0.04 × 10²¹ V/m² where it is small.", "Where the asymmetry is near 1, Vzz's sign and axis say little."]}, "run_times": {"this_property": ["Our DFT code, r²SCAN single point with electric field gradients (12 atoms, 1,024 k-points): 13 s on 16 vCPUs (AMD EPYC).", "Our DFT code, r²SCAN single point with electric field gradients (12 atoms, 480 k-points): 42 s on 4 vCPUs (Intel Xeon).", "Our DFT code, r²SCAN single point (12 atoms, 480 k-points): 58 s on 4 vCPUs (Intel Xeon).", "Together these used 10 vCPU-minutes."]}}